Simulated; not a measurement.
{"property": "migration barrier of a dopant or an impurity", "host": "WSe2", "host_structure": "bulk 2H", "guest": "B", "defect": "interstitial B", "charge": 1, "unpaired_electrons": 0, "choice_of_charge": "A rough first look in r²SCAN tried the charges +3, +1 and −1. This one was taken as the lowest of those over part of the gap. It needn't be the stable one at a given Fermi level.", "definition": "The highest point of the lowest path that was found on which the guest can travel without end in at least one direction, counted from the defect's lowest form (a form is a relaxed local minimum), at a fixed charge and spin. As for diffusion in equilibrium, the path needn't pass through that form, though a guest that starts there has to get out of it first. The guest may take a host atom's site while that atom stays beside it (within 3.3 Å for the lowest form, unless the path has a lower one, and about 4.7 Å on the way, or 0.3 Å more in the larger cell). It leaves out the energy to form the defect, and any trapping at others.", "method": "Plane-wave PAW DFT in our DFT code, on the host's measured lattice (Schutte et al., 1987, doi:10.1016/0022-4596(87)90057-0), with the supercell fixed and all atoms free, but for one far atom in each layer, whose two coordinates along the layer were fixed to keep the layers in register. Forms were relaxed from many starts and joined by climbing-image elastic bands, in r²SCAN at 420 eV, in 72 sites with one mean-value k-point. The search then went on from its low forms and hops in 192 sites with one mean-value k-point. In all it took 90 relaxations and 71 bands in r²SCAN. r²SCAN's barrier is from single points on the deciding structures, at 520 eV with 2×2×2 k-points. HSE06's adds to each of those the change from r²SCAN to HSE06 in the 72-site cell, where both relaxed the forms and the bands. HSE06 had no search of its own. The barrier has no spin polarisation. Single points at 420 eV, with the searches' k-points, then tested the lowest form and the highest saddle against r²SCAN's triplet and, if that lay under 2.5 eV above, against a start with opposite spins. Warnings about magnetism can come from those. A charged cell has a uniform background, and no correction, which would nearly cancel in a barrier. There is no zero-point, thermal, spin–orbit or added dispersion term.", "known_errors": "Against measured barriers of interstitials, r²SCAN missed 13 in covalent semiconductors, mostly silicon, by 0.11 eV on average (at worst 0.75 too low); 5 of H, Li and He in TiO₂, SnO₂ and In₂O₃ by 0.42 eV on average (at worst 1.15 too low); and 10 loosely measured ones, most in nitrides, by 0.43 eV on average (at worst 1.15 too low). HSE06 did about as well. None was of a halogen or in HfO₂, ZrO₂ or Al₂O₃, and a measured barrier can include trapping or be along a harder direction. The search can miss a lower form or path. A second one, with other random starts and twice the effort, moved 3 of 97 barriers by over 0.1 eV. VASP, on the same structures, came within 0.02 eV of 18 r²SCAN barriers of closed-shell defects in hosts with a gap, on average, and 0.11 at worst.", "migration_barrier_eV": {"r2SCAN": 0.84, "HSE06": 0.96}, "r2SCAN_barrier_is_for_travel": "within the (0 0 1) plane", "directions": {"about": "These are r²SCAN's as relaxed, and those by extent count from form A. Directions and planes are in the conventional cell, and stand for their equivalents, which together may span more dimensions than one path does. All but the lowest had a lighter search, and so are upper bounds.", "r2SCAN_barriers_by_extent_of_travel_eV": {"within the (0 0 1) plane": 0.84, "in all three dimensions": 1.8}}, "path": {"about": "Structures and energies here are r²SCAN's as relaxed, before the final single points, and energies count from form A. A letter stands for all of a form's copies by symmetry, and a hop may be taken either way. Up to five of the lowest forms are listed, with those on the path. Other atoms than those named may lie well off their sites.", "forms": {"A": {"r2SCAN_energy_eV": 0.0, "is": "B between the sites. Nearest to the guest are 3 W at 1.99 to 2.20 Å, 2 Se at 2.22 to 2.23 Å and 1 Se at 2.47 Å."}, "B": {"r2SCAN_energy_eV": 0.62, "is": "B 0.8 Å from a site of Se, with a displaced Se atom 1.8 Å from it. Nearest to the guest are 1 Se at 1.79 Å and 1 W at 1.98 Å."}, "C": {"r2SCAN_energy_eV": 0.73, "is": "B between the sites. Nearest to the guest are 1 Se at 1.88 Å, 1 W at 2.01 Å and 1 Se at 2.08 Å."}, "D": {"r2SCAN_energy_eV": 0.84, "is": "B between the sites. Nearest to the guest are 3 Se at 1.98 Å and 1 W at 2.10 Å."}, "E": {"r2SCAN_energy_eV": 1.29, "is": "B between the sites. Nearest to the guest are 3 Se at 1.98 Å and 3 W at 2.42 to 2.43 Å."}}, "hops": [{"hop": 1, "between": ["A", "C"], "largest_moves": "B by 1.5 Å", "r2SCAN_energies_along_it_eV": [0.0, 0.0, 0.29, 0.84, 0.75], "is_the_highest": true, "its_moments_or_occupations_change_on_the_way": true}, {"hop": 2, "between": ["B", "C"], "largest_moves": "B by 0.9 Å", "r2SCAN_energies_along_it_eV": [0.62, 0.69, 0.79, 0.76, 0.75]}, {"hop": 3, "between": ["A", "A"], "largest_moves": "B by 0.6 Å", "r2SCAN_energies_along_it_eV": [0.0, 0.04, 0.1, 0.03, 0.0]}], "a_sequence_of_hops_that_repeats": [1, 2, 2, 1, 3], "at_the_highest_saddle": "Nearest to the guest are 2 Se at 1.95 to 2.09 Å, 1 W at 2.03 Å and 1 W at 2.30 Å."}, "r2SCAN_as_relaxed_by_sites_in_the_supercell_eV": {"72": 0.77, "192": 0.84, "72, for the larger cell's form and saddle": 0.78}, "structures": {"about": "The cells are the host's measured ones. The atoms are those within 4.5 Å of the guest, in Å from it, as r²SCAN relaxed them. The saddle needn't lie beside the lowest form.", "space_group": "P6_3/mmc (194)", "conventional_cell_ang": [[3.282, 0.0, 0.0], [-1.641, 2.842, 0.0], [0.0, 0.0, 12.96]], "supercell_ang": [[13.128, 0.0, 0.0], [-6.564, 11.369, 0.0], [0.0, 0.0, 25.92]], "lowest_form": ["B 0.00 0.00 0.00", "W -1.71 -1.00 -0.21", "W 0.46 2.13 -0.20", "W 2.08 -0.68 -0.20", "Se -1.31 1.07 1.43", "Se 0.27 -1.69 1.43", "Se -1.30 1.06 -1.82", "Se 0.28 -1.68 -1.82", "Se 2.10 1.20 1.51", "Se 2.07 1.18 -1.92", "W -2.97 2.04 -0.22", "W 0.30 -3.61 -0.22", "Se -3.16 -1.84 1.57", "Se -3.14 -1.83 -2.01", "W 3.67 2.11 -0.21", "Se 0.32 3.98 1.48", "Se 3.61 -1.72 1.48", "Se 0.32 3.96 -1.91", "Se 3.60 -1.72 -1.91"], "highest_saddle": ["B 0.00 0.00 0.00", "Se 1.03 1.29 -1.04", "W 1.19 -1.26 1.07", "Se -0.52 -1.81 -0.89", "W -0.63 2.09 0.74", "W -2.18 -0.82 0.80", "Se -2.32 1.11 -0.90", "Se 1.05 0.97 2.39", "Se -0.62 -1.88 2.63", "Se 2.75 -1.89 -0.76", "W 2.73 1.98 0.81", "Se -2.19 1.06 2.47", "W -0.55 -3.71 0.89", "Se -0.60 4.00 -0.86", "Se 1.09 -0.86 -3.97", "Se -3.83 -1.80 -0.84", "Se 2.91 -1.90 2.73", "W -3.88 2.00 0.84", "Se -0.57 1.99 -3.98"]}, "warnings_in_any_run_including_those_set_aside": {"cutoff_below_recommended": "The cutoff of 420 eV is below the recommended 500 eV.", "lost_moment": "An atom or the cell lost its initial magnetic moment.", "neb_end_point": "The last end point has a residual force of 0.0762 eV/Å, so the barrier from this end point is underestimated.", "neb_electronic_states": "The barrier may be based on energies from two different electronic states.", "gap_may_close": "The band gap may be spurious or overestimated because this calculation uses exact exchange with too few k-points."}, "run_times": ["a first look at one charge, with several r²SCAN relaxations side by side, in our DFT code (73 atoms): 605 s on 16 vCPUs (AMD EPYC).", "a stretch of the search, which is many r²SCAN relaxations and elastic bands, in our DFT code, 2 runs (73 atoms): 5,271 to 6,181 s each on 16 vCPUs (AMD EPYC).", "r²SCAN single point, in our DFT code, 2 runs (73 atoms): 33 to 36 s each on 16 vCPUs (AMD EPYC).", "a stretch of the search, which is many r²SCAN relaxations and elastic bands, in our DFT code, 2 runs (193 atoms): 409 to 6,968 s each on 32 vCPUs (AMD EPYC).", "r²SCAN single point, at the higher cutoff and on the finer mesh, in our DFT code, 5 runs (193 atoms): 467 to 811 s each on 16 vCPUs (AMD EPYC).", "relaxations in r²SCAN and then in HSE06, in our DFT code (73 atoms): 154 s on 16 vCPUs (AMD EPYC).", "elastic bands in r²SCAN and then in HSE06, with their ends' relaxations, in our DFT code, 4 runs (73 atoms): 873 to 1,120 s each on 16 vCPUs (AMD EPYC).", "HSE06 single point, in our DFT code (73 atoms): 137 s on 16 vCPUs (AMD EPYC).", "r²SCAN single points that test a closed shell against spin-polarised states, in our DFT code (193 atoms): 764 s on 32 vCPUs (AMD EPYC).", "r²SCAN and HSE06 single points that test a closed shell against spin-polarised states, in our DFT code, 2 runs (73 atoms): 772 to 923 s each on 16 vCPUs (AMD EPYC)."]}